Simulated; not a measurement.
{"formula": "Au4In", "space_group": "C2/m", "property": "relaxed structure and formation energy", "method": {"name": "r²SCAN", "program": "dft", "known_error": "On alloys and other crystals with few anions or none in our tests, it missed measured formation enthalpies by 0.05 eV per atom and volumes by 1.5% on average. Its competing phases and elements may have used any of our builds. Put on one zero, their energies agreed within 0.13 meV per atom in nine of ten, but about one magnetic run in fifty ended in another state."}, "notes": ["A learned potential took the relaxation's first steps, and DFT finished it. No distortion of lower symmetry was looked for, except any that an order of spins or orbitals brings, so the crystal may be unstable against one.", "The values with spin–orbit coupling rest on a further run, with no atom moved. All the others leave it out.", "The hull is built from a list of measured and predicted phases of these elements, in the same method. Most of those were relaxed by a learned potential and then loosely by DFT, which in a few left the potential's cell as it was.", "In our tests the cohesive energies of 22 transition metals missed by 0.4 eV per atom on average, and a compound carries its elements' errors in proportion.", "The states at the Fermi level are averaged over about 0.1 eV.", "A label such as Au1 counts that element's sites, in the structure's order.", "The crystal's structure is within 0.1 Å of space group I4/m.", "The formation energy is relative to fcc Au and tetragonal In."], "structure": {"cell": {"a": 9.349, "b": 4.163, "c": 6.594, "beta": 134.84}, "sites": [["Au", "4i", 0.1979, 0, 0.802], ["Au", "4i", 0.396, 0, 0.594], ["In", "2a", 0, 0, 0]], "relaxed_in": "r²SCAN", "before_relaxation": {"source": "a calculated one from the Alexandria database", "space_group": "P-1", "cell": {"a": 4.209, "b": 5.116, "c": 5.177, "alpha": 80.61, "beta": 66.78, "gamma": 66.53}, "sites": [["Au", "2i", 0.198, 0.1975, 0.4062], ["Au", "2i", 0.395, 0.4072, 0.8015], ["In", "1a", 0, 0, 0]]}}, "values": {"formation_energy_eV_per_atom": -0.112, "energy_above_hull_meV_per_atom": 2, "cohesive_energy_eV_per_atom": 3.33, "band_gap_eV": 0.0, "states_at_fermi_level_per_eV_per_atom": 0.28, "unenhanced_sommerfeld_coefficient_mJ_per_K2_per_mol_of_atoms": 0.67, "density_g_per_cm3": 16.47, "volume_Å3_per_atom": 18.2, "magnetic_order": "none", "formation_energy_with_spin_orbit_eV_per_atom": -0.111, "band_gap_with_spin_orbit_eV": 0.0, "states_at_fermi_level_with_spin_orbit_per_eV_per_atom": 0.29, "dimensions_of_bonding": 3, "is_polar": false, "nearest_neighbours_Å": {"Au–Au": 2.92, "Au–In": 2.92}, "neighbours": {"Au1": "9 Au at 2.92 to 2.99 Å and 3 In (1 at 2.92 and 2 at 2.97 Å) [cuboctahedron]", "Au2": "9 Au at 2.92 to 2.99 Å and 3 In (1 at 2.93 and 2 at 2.96 Å) [cuboctahedron]", "In": "12 Au at 2.92 to 2.97 Å [cuboctahedron]"}, "lowest_mixture_of_other_formulas": [{"formula": "Au10In3", "space_group": "P6_3/m", "share_of_atoms": 0.52, "formation_energy_eV_per_atom": -0.131, "structure_is_from": "the Materials Project"}, {"formula": "Au5In", "space_group": "R32", "share_of_atoms": 0.48, "formation_energy_eV_per_atom": -0.095, "structure_is_from": "Alexandria"}], "energy_above_that_mixture_meV_per_atom": 2}, "notes_on_the_results": {"notes": ["The crystal's relaxation began in space group P-1 with 5 atoms in the primitive cell, and ended within 0.03 Å of the higher symmetry of space group C2/m.", "Another structure of this formula, one from Alexandria in space group P-1, lies 1 meV per atom above the crystal, which counts as a tie, and has nearly the same volume.", "No lower state came from starting with parallel spins."]}, "run_times": {"relaxation_and_ground_state": ["The learned potential PET-MAD, first guess at the structure, which DFT may not use (5 atoms): 9 s on 4 vCPUs (AMD EPYC).", "r²SCAN single point, 2 runs (5 atoms): 11 s (120 k-points, spin-polarised) and 17 s (441 k-points, light settings) on 4 vCPUs (AMD EPYC).", "r²SCAN single point, 2 runs (5 atoms, 441 k-points, spin-polarised, light settings): 7 to 10 s each on 16 vCPUs (AMD EPYC).", "r²SCAN relaxation, 2 runs (5 atoms): 17 s (504 k-points, 8 steps) and 28 s (1,080 k-points, 6 steps) on 16 vCPUs (AMD EPYC).", "r²SCAN single point with band energies (5 atoms, 560 k-points, bands at 1,401 k-points): 17 s on 16 vCPUs (AMD EPYC).", "r²SCAN single point with density of states (5 atoms, 252 k-points, 2,016-point k-mesh for the density of states): 9 s on 16 vCPUs (AMD EPYC).", "r²SCAN+SOC single point with density of states (5 atoms, 252 k-points, 2,016-point k-mesh for the density of states): 44 s on 16 vCPUs (AMD EPYC).", "Together these used 38 vCPU-minutes."]}}